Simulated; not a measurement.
{"material": "amorphous Si₀.₆B₀.₄O₁.₈ on 4H-SiC", "family": "amorphous insulators on GaN and silicon carbide", "design": {"channel": "4H-SiC", "host": "Si", "guest": "B", "share": 0.4, "nitrogen": 0}, "what": "one periodic stack of amorphous Si₀.₆B₀.₄O₁.₈ and 4H-SiC(0001), with two interfaces", "formula": "B16C120H24O84Si144", "method": "Quenched from the melt with the learned potential PET-MAD, and partly relaxed in r²SCAN with the channel's inner planes held. The barriers use this stack's line-up, HSE06 edges for the channel, and dielectric-dependent PBE0 edges for the vibrating glass. The channel is two mirrored halves, whose backs are capped with hydrogen and face each other across a gap.", "check_against_measurements": {"summary": "Barriers for holes were compared with 18 photoemission values from three groups, mostly of simple oxides on GaN. A change of insulator within one group's values was 0.63 eV off, against 1.03 eV for predicting no change, but among the metal oxides alone it was hardly better than predicting no change. Barriers for electrons failed the same check (1.6 eV off, no better than no change), and oxynitrides, the interface's own dipole and the other properties are unchecked.", "properties": {"barrier for holes": {"bar": "missed, with an error in a change of 0.63 eV, where 0.5 was allowed and predicting no change gives 1.03", "least_change_taken_as_resolved": "0.65 eV"}}, "failed": {"barrier for electrons": "an error in a change of 1.63 eV, against a bar of 0.50 and 1.60 for predicting no change"}}, "known_limit": "Against 12 measured cases on GaN and SiC, ten of this method's conduction edges were within about 0.8 eV, as often high as low. MgO's was about 3 eV too low, and that of an oxide of Al and Ti 1.5 eV too high. So a change in the barrier for electrons between insulators was no better than predicting none.", "caveats": ["By our own rule, a cell is partly crystallised if its cations' strongest Bragg peak is over half a perfect crystal's. Glassy ones have 0.15 to 0.4 of it, and some lie between.", "The hybrid's gaps of these glasses can miss those of real films by about 2 eV either way. Silica's is 9.9 eV against a measured 8.9 (Afanas'ev and Stesmans, 2000), and MgO's barriers on GaN are 2.3 eV for holes and 0.1 for electrons, against a measured 1.2 and 2.8 (Supardan and colleagues, 2019)."], "against_photoemission": "This very pair wasn't compared. In the check's SiO₂ on 4H-SiC, the insulator's conduction edge over the channel's valence edge is 0.13 eV above one group's measured value, and the barrier for holes is 0.88 eV above one group's measured value. This design may miss by another amount.", "quench_ps": 13.8, "partly_crystallised": false, "strongest_bragg_peak_of_the_cations": 0.16, "barriers_ev": {"electrons": 3.485, "holes": 3.772}, "r2scan_gap_at_one_k_point_ev": 2.982, "largest_force_left_ev_angstrom": 0.134, "structure_from_learned_potential": {"lattice_angstrom": [[9.228, 5.328, 0.0], [-9.228, 5.328, 0.0], [0.0, 0.0, 46.379]], "sites_fractional": [["Si", 1.0, 0.5074, 0.5897], ["Si", 0.1633, 0.8302, 0.5914], ["Si", 0.988, 0.9985, 0.5934], ["Si", 0.1673, 0.3445, 0.5927], ["Si", 0.3318, 0.6656, 0.59], ["Si", 0.3348, 0.1735, 0.595], ["Si", 0.4978, 0.5004, 0.5881], ["Si", 0.6667, 0.8311, 0.5885], ["Si", 0.5064, 0.0024, 0.5925], ["Si", 0.665, 0.3337, 0.5876], ["Si", 0.8234, 0.6601, 0.5914], ["Si", 0.8327, 0.1738, 0.5889], ["C", 0.1679, 0.6695, 0.5761], ["C", 0.3339, 0.0026, 0.5812], ["C", 0.1628, 0.1686, 0.5818], ["C", 0.3321, 0.5007, 0.5763], ["C", 0.4989, 0.8335, 0.5779], ["C", 0.495, 0.3312, 0.5762], ["C", 0.665, 0.6655, 0.5755], ["C", 0.8309, 0.0035, 0.5764], ["C", 0.664, 0.1669, 0.5759], ["C", 0.8325, 0.5019, 0.576], ["C", 0.9943, 0.8328, 0.5796], ["C", 0.0011, 0.3394, 0.5775], ["Si", 0.1669, 0.6672, 0.5361], ["Si", 0.3338, 0.0011, 0.538], ["Si", 0.1661, 0.1671, 0.5382], ["Si", 0.3327, 0.4998, 0.5361], ["Si", 0.4995, 0.8335, 0.5367], ["Si", 0.4981, 0.332, 0.5362], ["Si", 0.6668, 0.6663, 0.5357], ["Si", 0.8335, 0.0007, 0.5362], ["Si", 0.6658, 0.1661, 0.5359], ["Si", 0.8335, 0.5009, 0.5359], ["Si", 0.9984, 0.8331, 0.5375], ["Si", 0.0007, 0.3347, 0.5366], ["C", 0.1667, 0.5, 0.5231], ["C", 0.3333, 0.8333, 0.5231], ["C", 0.1667, 1.0, 0.5231], ["C", 0.3333, 0.3333, 0.5231], ["C", 0.5, 0.6667, 0.5231], ["C", 0.5, 0.1667, 0.5231], ["C", 0.6667, 0.5, 0.5231], ["C", 0.8333, 0.8333, 0.5231], ["C", 0.6667, 1.0, 0.5231], ["C", 0.8333, 0.3333, 0.5231], ["C", 0.0, 0.6667, 0.5231], ["C", 0.0, 0.1667, 0.5231], ["Si", 0.1667, 0.5, 0.4823], ["Si", 0.3333, 0.8333, 0.4823], ["Si", 0.1667, 1.0, 0.4823], ["Si", 0.3333, 0.3333, 0.4823], ["Si", 0.5, 0.6667, 0.4823], ["Si", 0.5, 0.1667, 0.4823], ["Si", 0.6667, 0.5, 0.4823], ["Si", 0.8333, 0.8333, 0.4823], ["Si", 0.6667, 1.0, 0.4823], ["Si", 0.8333, 0.3333, 0.4823], ["Si", 0.0, 0.6667, 0.4823], ["Si", 0.0, 0.1667, 0.4823], ["C", 0.1667, 0.6667, 0.4687], ["C", 0.3333, 0.0, 0.4687], ["C", 0.1667, 0.1667, 0.4687], ["C", 0.3333, 0.5, 0.4687], ["C", 0.5, 0.8333, 0.4687], ["C", 0.5, 0.3333, 0.4687], ["C", 0.6667, 0.6667, 0.4687], ["C", 0.8333, 0.0, 0.4687], ["C", 0.6667, 0.1667, 0.4687], ["C", 0.8333, 0.5, 0.4687], ["C", 0.0, 0.8333, 0.4687], ["C", 0.0, 0.3333, 0.4687], ["Si", 0.1667, 0.6667, 0.428], ["Si", 0.3333, 0.0, 0.428], ["Si", 0.1667, 0.1667, 0.428], ["Si", 0.3333, 0.5, 0.428], ["Si", 0.5, 0.8333, 0.428], ["Si", 0.5, 0.3333, 0.428], ["Si", 0.6667, 0.6667, 0.428], ["Si", 0.8333, 0.0, 0.428], ["Si", 0.6667, 0.1667, 0.428], ["Si", 0.8333, 0.5, 0.428], ["Si", 0.0, 0.8333, 0.428], ["Si", 0.0, 0.3333, 0.428], ["C", 1.0, 0.5, 0.4146], ["C", 0.1667, 0.8333, 0.4146], ["C", 0.0, 0.0, 0.4146], ["C", 0.1667, 0.3333, 0.4146], ["C", 0.3333, 0.6667, 0.4146], ["C", 0.3333, 0.1667, 0.4146], ["C", 0.5, 0.5, 0.4146], ["C", 0.6667, 0.8333, 0.4146], ["C", 0.5, 1.0, 0.4146], ["C", 0.6667, 0.3333, 0.4146], ["C", 0.8333, 0.6667, 0.4146], ["C", 0.8333, 0.1667, 0.4146], ["Si", 1.0, 0.5, 0.3737], ["Si", 0.1667, 0.8333, 0.3737], ["Si", 0.0, 0.0, 0.3737], ["Si", 0.1667, 0.3333, 0.3737], ["Si", 0.3333, 0.6667, 0.3737], ["Si", 0.3333, 0.1667, 0.3737], ["Si", 0.5, 0.5, 0.3737], ["Si", 0.6667, 0.8333, 0.3737], ["Si", 0.5, 1.0, 0.3737], ["Si", 0.6667, 0.3333, 0.3737], ["Si", 0.8333, 0.6667, 0.3737], ["Si", 0.8333, 0.1667, 0.3737], ["C", 0.1667, 0.6667, 0.3601], ["C", 0.3333, 0.0, 0.3601], ["C", 0.1667, 0.1667, 0.3601], ["C", 0.3333, 0.5, 0.3601], ["C", 0.5, 0.8333, 0.3601], ["C", 0.5, 0.3333, 0.3601], ["C", 0.6667, 0.6667, 0.3601], ["C", 0.8333, 0.0, 0.3601], ["C", 0.6667, 0.1667, 0.3601], ["C", 0.8333, 0.5, 0.3601], ["C", 0.0, 0.8333, 0.3601], ["C", 0.0, 0.3333, 0.3601], ["H", 0.1667, 0.6667, 0.337], ["H", 0.3333, 0.0, 0.337], ["H", 0.1667, 0.1667, 0.337], ["H", 0.3333, 0.5, 0.337], ["H", 0.5, 0.8333, 0.337], ["H", 0.5, 0.3333, 0.337], ["H", 0.6667, 0.6667, 0.337], ["H", 0.8333, 0.0, 0.337], ["H", 0.6667, 0.1667, 0.337], ["H", 0.8333, 0.5, 0.337], ["H", 0.0, 0.8333, 0.337], ["H", 0.0, 0.3333, 0.337], ["Si", 0.0028, 0.5111, 0.9984], ["Si", 0.1724, 0.8352, 0.001], ["Si", 0.9972, 0.9928, 0.9993], ["Si", 0.1673, 0.3301, 0.9999], ["Si", 0.3329, 0.6658, 0.0025], ["Si", 0.3311, 0.1721, 0.0001], ["Si", 0.496, 0.51, 0.9996], ["Si", 0.666, 0.838, 0.0017], ["Si", 0.502, 0.0021, 0.9999], ["Si", 0.6654, 0.3361, 0.9997], ["Si", 0.8287, 0.6691, 0.0003], ["Si", 0.8327, 0.1683, 0.0003], ["C", 0.1679, 0.6682, 0.0147], ["C", 0.3368, 0.0063, 0.0126], ["C", 0.1615, 0.1623, 0.0138], ["C", 0.329, 0.4975, 0.0149], ["C", 0.4987, 0.8354, 0.0147], ["C", 0.4996, 0.3403, 0.0122], ["C", 0.6643, 0.6701, 0.014], ["C", 0.8358, 0.0024, 0.0139], ["C", 0.6665, 0.17, 0.0137], ["C", 0.8323, 0.5025, 0.0126], ["C", 0.0008, 0.8308, 0.0136], ["C", 0.0012, 0.3385, 0.0109], ["Si", 0.1664, 0.6665, 0.0548], ["Si", 0.3342, 0.0013, 0.054], ["Si", 0.1652, 0.1654, 0.0543], ["Si", 0.3326, 0.499, 0.0549], ["Si", 0.4999, 0.834, 0.0549], ["Si", 0.5, 0.3349, 0.0538], ["Si", 0.666, 0.667, 0.0546], ["Si", 0.8342, 0.0005, 0.0545], ["Si", 0.6664, 0.1672, 0.0543], ["Si", 0.8333, 0.5004, 0.0539], ["Si", 0.0001, 0.8329, 0.0543], ["Si", 0.0004, 0.3347, 0.0535], ["C", 0.1667, 0.5, 0.0677], ["C", 0.3333, 0.8333, 0.0677], ["C", 0.1667, 1.0, 0.0677], ["C", 0.3333, 0.3333, 0.0677], ["C", 0.5, 0.6667, 0.0677], ["C", 0.5, 0.1667, 0.0677], ["C", 0.6667, 0.5, 0.0677], ["C", 0.8333, 0.8333, 0.0677], ["C", 0.6667, 1.0, 0.0677], ["C", 0.8333, 0.3333, 0.0677], ["C", 0.0, 0.6667, 0.0677], ["C", 0.0, 0.1667, 0.0677], ["Si", 0.1667, 0.5, 0.1086], ["Si", 0.3333, 0.8333, 0.1086], ["Si", 0.1667, 1.0, 0.1086], ["Si", 0.3333, 0.3333, 0.1086], ["Si", 0.5, 0.6667, 0.1086], ["Si", 0.5, 0.1667, 0.1086], ["Si", 0.6667, 0.5, 0.1086], ["Si", 0.8333, 0.8333, 0.1086], ["Si", 0.6667, 1.0, 0.1086], ["Si", 0.8333, 0.3333, 0.1086], ["Si", 0.0, 0.6667, 0.1086], ["Si", 0.0, 0.1667, 0.1086], ["C", 0.1667, 0.6667, 0.1222], ["C", 0.3333, 0.0, 0.1222], ["C", 0.1667, 0.1667, 0.1222], ["C", 0.3333, 0.5, 0.1222], ["C", 0.5, 0.8333, 0.1222], ["C", 0.5, 0.3333, 0.1222], ["C", 0.6667, 0.6667, 0.1222], ["C", 0.8333, 0.0, 0.1222], ["C", 0.6667, 0.1667, 0.1222], ["C", 0.8333, 0.5, 0.1222], ["C", 0.0, 0.8333, 0.1222], ["C", 0.0, 0.3333, 0.1222], ["Si", 0.1667, 0.6667, 0.1629], ["Si", 0.3333, 0.0, 0.1629], ["Si", 0.1667, 0.1667, 0.1629], ["Si", 0.3333, 0.5, 0.1629], ["Si", 0.5, 0.8333, 0.1629], ["Si", 0.5, 0.3333, 0.1629], ["Si", 0.6667, 0.6667, 0.1629], ["Si", 0.8333, 0.0, 0.1629], ["Si", 0.6667, 0.1667, 0.1629], ["Si", 0.8333, 0.5, 0.1629], ["Si", 0.0, 0.8333, 0.1629], ["Si", 0.0, 0.3333, 0.1629], ["C", 1.0, 0.5, 0.1763], ["C", 0.1667, 0.8333, 0.1763], ["C", 0.0, 0.0, 0.1763], ["C", 0.1667, 0.3333, 0.1763], ["C", 0.3333, 0.6667, 0.1763], ["C", 0.3333, 0.1667, 0.1763], ["C", 0.5, 0.5, 0.1763], ["C", 0.6667, 0.8333, 0.1763], ["C", 0.5, 1.0, 0.1763], ["C", 0.6667, 0.3333, 0.1763], ["C", 0.8333, 0.6667, 0.1763], ["C", 0.8333, 0.1667, 0.1763], ["Si", 1.0, 0.5, 0.2172], ["Si", 0.1667, 0.8333, 0.2172], ["Si", 0.0, 0.0, 0.2172], ["Si", 0.1667, 0.3333, 0.2172], ["Si", 0.3333, 0.6667, 0.2172], ["Si", 0.3333, 0.1667, 0.2172], ["Si", 0.5, 0.5, 0.2172], ["Si", 0.6667, 0.8333, 0.2172], ["Si", 0.5, 1.0, 0.2172], ["Si", 0.6667, 0.3333, 0.2172], ["Si", 0.8333, 0.6667, 0.2172], ["Si", 0.8333, 0.1667, 0.2172], ["C", 0.1667, 0.6667, 0.2308], ["C", 0.3333, 0.0, 0.2308], ["C", 0.1667, 0.1667, 0.2308], ["C", 0.3333, 0.5, 0.2308], ["C", 0.5, 0.8333, 0.2308], ["C", 0.5, 0.3333, 0.2308], ["C", 0.6667, 0.6667, 0.2308], ["C", 0.8333, 0.0, 0.2308], ["C", 0.6667, 0.1667, 0.2308], ["C", 0.8333, 0.5, 0.2308], ["C", 0.0, 0.8333, 0.2308], ["C", 0.0, 0.3333, 0.2308], ["H", 0.1667, 0.6667, 0.2538], ["H", 0.3333, 0.0, 0.2538], ["H", 0.1667, 0.1667, 0.2538], ["H", 0.3333, 0.5, 0.2538], ["H", 0.5, 0.8333, 0.2538], ["H", 0.5, 0.3333, 0.2538], ["H", 0.6667, 0.6667, 0.2538], ["H", 0.8333, 0.0, 0.2538], ["H", 0.6667, 0.1667, 0.2538], ["H", 0.8333, 0.5, 0.2538], ["H", 0.0, 0.8333, 0.2538], ["H", 0.0, 0.3333, 0.2538], ["O", 0.0526, 0.0651, 0.8319], ["O", 0.988, 0.9616, 0.964], ["O", 0.2059, 0.5405, 0.6683], ["O", 0.0065, 0.536, 0.6247], ["Si", 0.6538, 0.3499, 0.9304], ["O", 0.4482, 0.9937, 0.8474], ["Si", 0.9445, 0.8498, 0.7231], ["B", 0.0534, 0.6668, 0.6389], ["O", 0.4225, 0.8519, 0.76], ["O", 0.4286, 0.6402, 0.9226], ["O", 0.5874, 0.202, 0.9103], ["O", 0.8393, 0.4183, 0.6925], ["O", 0.8256, 0.8442, 0.9166], ["O", 0.7872, 0.2267, 0.8679], ["Si", 0.8858, 0.1674, 0.854], ["O", 0.0676, 0.5317, 0.8414], ["Si", 0.3912, 0.2581, 0.664], ["Si", 0.2834, 0.3476, 0.7118], ["O", 0.3569, 0.125, 0.6858], ["O", 0.8264, 0.1896, 0.6236], ["O", 0.4208, 0.4089, 0.8761], ["O", 0.5617, 0.3923, 0.6668], ["O", 0.8785, 0.1558, 0.8192], ["B", 0.0845, 0.6676, 0.8427], ["Si", 0.0054, 0.1298, 0.8051], ["O", 0.2683, 0.4706, 0.8243], ["O", 0.6957, 0.998, 0.9184], ["Si", 0.3222, 0.6694, 0.9013], ["B", 0.8008, 0.9335, 0.6379], ["Si", 0.8338, 0.6308, 0.8133], ["O", 0.8095, 0.1494, 0.7525], ["O", 0.7586, 0.9924, 0.6595], ["O", 0.011, 0.6695, 0.6657], ["Si", 0.6946, 0.0931, 0.6462], ["O", 0.2976, 0.3278, 0.6771], ["O", 0.6649, 0.3384, 0.9644], ["Si", 0.7992, 0.0588, 0.7229], ["O", 0.0073, 0.7582, 0.9276], ["O", 0.5107, 0.4972, 0.6231], ["B", 0.8989, 0.8654, 0.7808], ["Si", 0.1633, 0.4576, 0.851], ["O", 0.8107, 0.1469, 0.9654], ["O", 0.2806, 0.1012, 0.8437], ["O", 0.6278, 0.9345, 0.7203], ["O", 0.1922, 0.8287, 0.9665], ["O", 0.674, 0.5173, 0.8256], ["O", 0.1852, 0.4209, 0.7177], ["O", 0.1832, 0.314, 0.9648], ["B", 0.2666, 0.4008, 0.7994], ["O", 0.3579, 0.0436, 0.7393], ["O", 0.6651, 0.8579, 0.9665], ["O", 0.5323, 0.2575, 0.8214], ["O", 0.4062, 0.8179, 0.8826], ["Si", 0.429, 0.0053, 0.7662], ["O", 0.9281, 0.8107, 0.757], ["B", 0.3545, 0.8637, 0.8602], ["O", 0.9851, 0.1258, 0.9153], ["Si", 0.4043, 0.0899, 0.8266], ["Si", 0.2142, 0.5714, 0.7027], ["O", 0.2356, 0.224, 0.9218], ["O", 0.8346, 0.7783, 0.804], ["O", 0.053, 0.2916, 0.8607], ["Si", 0.7161, 0.2992, 0.8861], ["O", 0.3477, 0.1947, 0.6307], ["O", 0.639, 0.492, 0.762], ["O", 0.6588, 0.3746, 0.8643], ["Si", 0.2632, 0.0702, 0.7157], ["O", 0.5547, 0.6958, 0.7521], ["O", 0.1091, 0.9247, 0.7112], ["O", 0.7668, 0.3551, 0.7539], ["O", 0.8556, 0.5448, 0.7865], ["O", 0.4843, 0.543, 0.965], ["O", 0.9692, 0.6844, 0.8355], ["O", 0.3732, 0.7004, 0.7122], ["O", 0.0917, 0.6096, 0.7131], ["O", 0.1438, 0.2731, 0.792], ["O", 0.6622, 0.3452, 0.6224], ["O", 0.7876, 0.6232, 0.6268], ["O", 0.3205, 0.1884, 0.9652], ["B", 0.1528, 0.0841, 0.8521], ["O", 0.8134, 0.6817, 0.9654], ["B", 0.7491, 0.4619, 0.7672], ["O", 0.5439, 0.0119, 0.6274], ["O", 0.4418, 0.4506, 0.7254], ["B", 0.6171, 0.3813, 0.837], ["B", 0.7974, 0.2748, 0.6889], ["O", 0.2522, 0.5373, 0.8793], ["Si", 0.1015, 0.6964, 0.9435], ["O", 0.6857, 0.8255, 0.6231], ["B", 0.727, 0.2129, 0.7592], ["Si", 0.8319, 0.9905, 0.9041], ["Si", 0.6699, 0.0022, 0.9522], ["B", 0.2351, 0.5226, 0.6406], ["O", 0.2119, 0.7873, 0.8511], ["O", 0.8273, 0.0107, 0.8698], ["O", 0.1432, 0.7992, 0.6261], ["Si", 0.9492, 0.5918, 0.6963], ["O", 0.8753, 0.6833, 0.7094], ["O", 0.3219, 0.648, 0.6251], ["O", 0.1961, 0.6746, 0.9197], ["O", 0.3403, 0.6584, 0.9674], ["O", 0.2214, 0.1901, 0.7266], ["O", 0.0133, 0.5491, 0.9637], ["Si", 0.6389, 0.4721, 0.6369], ["B", 0.2437, 0.2419, 0.9507], ["Si", 0.9078, 0.8149, 0.9428], ["O", 0.5942, 0.1288, 0.7713], ["O", 0.8584, 0.2006, 0.7013], ["Si", 0.4954, 0.7944, 0.7362], ["O", 0.5602, 0.4293, 0.9219], ["O", 0.6827, 0.1938, 0.6705], ["Si", 0.5071, 0.524, 0.7563], ["O", 0.9367, 0.0079, 0.7805], ["O", 0.1773, 0.388, 0.6272], ["O", 0.942, 0.9851, 0.6284], ["O", 0.3486, 0.0062, 0.7959], ["O", 0.8067, 0.4236, 0.9116], ["B", 0.4877, 0.4179, 0.8981], ["O", 0.8822, 0.9636, 0.7185], ["B", 0.1155, 0.148, 0.905], ["O", 0.3861, 0.4576, 0.7818], ["O", 0.5254, 0.0012, 0.9645], ["O", 0.1232, 0.0807, 0.8808], ["B", 0.4203, 0.6136, 0.9515]]}, "structure_after_r2scan": {"lattice_angstrom": [[9.228, 5.328, 0.0], [-9.228, 5.328, 0.0], [0.0, 0.0, 46.379]], "sites_fractional": [["Si", 0.0002, 0.504, 0.5896], ["Si", 0.1626, 0.8269, 0.5918], ["Si", 0.9892, 0.9961, 0.5932], ["Si", 0.168, 0.3411, 0.5925], ["Si", 0.3318, 0.6628, 0.5902], ["Si", 0.336, 0.1701, 0.5949], ["Si", 0.4986, 0.4981, 0.5883], ["Si", 0.6671, 0.8285, 0.5885], ["Si", 0.5072, 0.0001, 0.5927], ["Si", 0.6657, 0.3314, 0.5876], ["Si", 0.824, 0.6577, 0.5915], ["Si", 0.833, 0.1712, 0.589], ["C", 0.1682, 0.6674, 0.5762], ["C", 0.334, 0.9995, 0.5815], ["C", 0.1641, 0.1662, 0.5819], ["C", 0.3331, 0.4987, 0.5764], ["C", 0.499, 0.8312, 0.5781], ["C", 0.4957, 0.3291, 0.5762], ["C", 0.6652, 0.6633, 0.5755], ["C", 0.8316, 0.0017, 0.5765], ["C", 0.6646, 0.1649, 0.576], ["C", 0.8331, 0.4997, 0.576], ["C", 0.995, 0.8308, 0.5796], ["C", 0.0016, 0.3366, 0.5775], ["Si", 0.1671, 0.6669, 0.5363], ["Si", 0.3339, 0.0003, 0.5381], ["Si", 0.1663, 0.1666, 0.5382], ["Si", 0.333, 0.4995, 0.5363], ["Si", 0.4994, 0.833, 0.5369], ["Si", 0.4981, 0.3316, 0.5363], ["Si", 0.6668, 0.6659, 0.5358], ["Si", 0.8334, 0.0005, 0.5363], ["Si", 0.6658, 0.1658, 0.536], ["Si", 0.8337, 0.5006, 0.536], ["Si", 0.9983, 0.8325, 0.5376], ["Si", 0.0007, 0.3342, 0.5367], ["C", 0.1667, 0.5, 0.5231], ["C", 0.3333, 0.8333, 0.5231], ["C", 0.1667, 1.0, 0.5231], ["C", 0.3333, 0.3333, 0.5231], ["C", 0.5, 0.6667, 0.5231], ["C", 0.5, 0.1667, 0.5231], ["C", 0.6667, 0.5, 0.5231], ["C", 0.8333, 0.8333, 0.5231], ["C", 0.6667, 1.0, 0.5231], ["C", 0.8333, 0.3333, 0.5231], ["C", 0.0, 0.6667, 0.5231], ["C", 0.0, 0.1667, 0.5231], ["Si", 0.1667, 0.5, 0.4823], ["Si", 0.3333, 0.8333, 0.4823], ["Si", 0.1667, 1.0, 0.4823], ["Si", 0.3333, 0.3333, 0.4823], ["Si", 0.5, 0.6667, 0.4823], ["Si", 0.5, 0.1667, 0.4823], ["Si", 0.6667, 0.5, 0.4823], ["Si", 0.8333, 0.8333, 0.4823], ["Si", 0.6667, 1.0, 0.4823], ["Si", 0.8333, 0.3333, 0.4823], ["Si", 0.0, 0.6667, 0.4823], ["Si", 0.0, 0.1667, 0.4823], ["C", 0.1667, 0.6667, 0.4687], ["C", 0.3333, 0.0, 0.4687], ["C", 0.1667, 0.1667, 0.4687], ["C", 0.3333, 0.5, 0.4687], ["C", 0.5, 0.8333, 0.4687], ["C", 0.5, 0.3333, 0.4687], ["C", 0.6667, 0.6667, 0.4687], ["C", 0.8333, 0.0, 0.4687], ["C", 0.6667, 0.1667, 0.4687], ["C", 0.8333, 0.5, 0.4687], ["C", 0.0, 0.8333, 0.4687], ["C", 0.0, 0.3333, 0.4687], ["Si", 0.1667, 0.6667, 0.428], ["Si", 0.3333, 0.0, 0.428], ["Si", 0.1667, 0.1667, 0.428], ["Si", 0.3333, 0.5, 0.428], ["Si", 0.5, 0.8333, 0.428], ["Si", 0.5, 0.3333, 0.428], ["Si", 0.6667, 0.6667, 0.428], ["Si", 0.8333, 0.0, 0.428], ["Si", 0.6667, 0.1667, 0.428], ["Si", 0.8333, 0.5, 0.428], ["Si", 0.0, 0.8333, 0.428], ["Si", 0.0, 0.3333, 0.428], ["C", 1.0, 0.5, 0.4146], ["C", 0.1667, 0.8333, 0.4146], ["C", 0.0, 0.0, 0.4146], ["C", 0.1667, 0.3333, 0.4146], ["C", 0.3333, 0.6667, 0.4146], ["C", 0.3333, 0.1667, 0.4146], ["C", 0.5, 0.5, 0.4146], ["C", 0.6667, 0.8333, 0.4146], ["C", 0.5, 1.0, 0.4146], ["C", 0.6667, 0.3333, 0.4146], ["C", 0.8333, 0.6667, 0.4146], ["C", 0.8333, 0.1667, 0.4146], ["Si", 1.0, 0.5, 0.3737], ["Si", 0.1667, 0.8333, 0.3737], ["Si", 0.0, 0.0, 0.3737], ["Si", 0.1667, 0.3333, 0.3737], ["Si", 0.3333, 0.6667, 0.3737], ["Si", 0.3333, 0.1667, 0.3737], ["Si", 0.5, 0.5, 0.3737], ["Si", 0.6667, 0.8333, 0.3737], ["Si", 0.5, 1.0, 0.3737], ["Si", 0.6667, 0.3333, 0.3737], ["Si", 0.8333, 0.6667, 0.3737], ["Si", 0.8333, 0.1667, 0.3737], ["C", 0.1667, 0.6667, 0.3601], ["C", 0.3333, 0.0, 0.3601], ["C", 0.1667, 0.1667, 0.3601], ["C", 0.3333, 0.5, 0.3601], ["C", 0.5, 0.8333, 0.3601], ["C", 0.5, 0.3333, 0.3601], ["C", 0.6667, 0.6667, 0.3601], ["C", 0.8333, 0.0, 0.3601], ["C", 0.6667, 0.1667, 0.3601], ["C", 0.8333, 0.5, 0.3601], ["C", 0.0, 0.8333, 0.3601], ["C", 0.0, 0.3333, 0.3601], ["H", 0.1667, 0.6667, 0.337], ["H", 0.3333, 0.0, 0.337], ["H", 0.1667, 0.1667, 0.337], ["H", 0.3333, 0.5, 0.337], ["H", 0.5, 0.8333, 0.337], ["H", 0.5, 0.3333, 0.337], ["H", 0.6667, 0.6667, 0.337], ["H", 0.8333, 0.0, 0.337], ["H", 0.6667, 0.1667, 0.337], ["H", 0.8333, 0.5, 0.337], ["H", 0.0, 0.8333, 0.337], ["H", 0.0, 0.3333, 0.337], ["Si", 0.0044, 0.5087, 0.9985], ["Si", 0.1741, 0.8328, 0.0006], ["Si", 0.9992, 0.9909, 0.9992], ["Si", 0.1688, 0.3296, 1.0], ["Si", 0.3349, 0.6644, 0.0023], ["Si", 0.3322, 0.1705, 0.9999], ["Si", 0.4981, 0.5072, 0.9999], ["Si", 0.6675, 0.8362, 0.0015], ["Si", 0.5041, 0.0004, 0.9994], ["Si", 0.6669, 0.334, 0.9996], ["Si", 0.8306, 0.6672, 0.0005], ["Si", 0.8343, 0.1665, 0.0002], ["C", 0.1695, 0.6665, 0.0146], ["C", 0.338, 0.0047, 0.0121], ["C", 0.1627, 0.1612, 0.0137], ["C", 0.3308, 0.4963, 0.0149], ["C", 0.5001, 0.8341, 0.0146], ["C", 0.5011, 0.338, 0.0122], ["C", 0.6662, 0.6687, 0.014], ["C", 0.8375, 0.0009, 0.0137], ["C", 0.668, 0.1685, 0.0136], ["C", 0.8336, 0.5006, 0.0125], ["C", 0.0028, 0.8293, 0.0136], ["C", 0.0023, 0.3367, 0.0109], ["Si", 0.1667, 0.6661, 0.0547], ["Si", 0.3345, 0.0011, 0.0538], ["Si", 0.1653, 0.1651, 0.0542], ["Si", 0.3327, 0.4988, 0.0548], ["Si", 0.5, 0.8337, 0.0547], ["Si", 0.5002, 0.3345, 0.0538], ["Si", 0.6662, 0.6669, 0.0545], ["Si", 0.8346, 0.0002, 0.0543], ["Si", 0.6665, 0.1668, 0.0541], ["Si", 0.8335, 0.5001, 0.0538], ["Si", 0.0005, 0.8326, 0.0542], ["Si", 0.0005, 0.3343, 0.0534], ["C", 0.1667, 0.5, 0.0677], ["C", 0.3333, 0.8333, 0.0677], ["C", 0.1667, 1.0, 0.0677], ["C", 0.3333, 0.3333, 0.0677], ["C", 0.5, 0.6667, 0.0677], ["C", 0.5, 0.1667, 0.0677], ["C", 0.6667, 0.5, 0.0677], ["C", 0.8333, 0.8333, 0.0677], ["C", 0.6667, 1.0, 0.0677], ["C", 0.8333, 0.3333, 0.0677], ["C", 0.0, 0.6667, 0.0677], ["C", 0.0, 0.1667, 0.0677], ["Si", 0.1667, 0.5, 0.1086], ["Si", 0.3333, 0.8333, 0.1086], ["Si", 0.1667, 1.0, 0.1086], ["Si", 0.3333, 0.3333, 0.1086], ["Si", 0.5, 0.6667, 0.1086], ["Si", 0.5, 0.1667, 0.1086], ["Si", 0.6667, 0.5, 0.1086], ["Si", 0.8333, 0.8333, 0.1086], ["Si", 0.6667, 1.0, 0.1086], ["Si", 0.8333, 0.3333, 0.1086], ["Si", 0.0, 0.6667, 0.1086], ["Si", 0.0, 0.1667, 0.1086], ["C", 0.1667, 0.6667, 0.1222], ["C", 0.3333, 0.0, 0.1222], ["C", 0.1667, 0.1667, 0.1222], ["C", 0.3333, 0.5, 0.1222], ["C", 0.5, 0.8333, 0.1222], ["C", 0.5, 0.3333, 0.1222], ["C", 0.6667, 0.6667, 0.1222], ["C", 0.8333, 0.0, 0.1222], ["C", 0.6667, 0.1667, 0.1222], ["C", 0.8333, 0.5, 0.1222], ["C", 0.0, 0.8333, 0.1222], ["C", 0.0, 0.3333, 0.1222], ["Si", 0.1667, 0.6667, 0.1629], ["Si", 0.3333, 0.0, 0.1629], ["Si", 0.1667, 0.1667, 0.1629], ["Si", 0.3333, 0.5, 0.1629], ["Si", 0.5, 0.8333, 0.1629], ["Si", 0.5, 0.3333, 0.1629], ["Si", 0.6667, 0.6667, 0.1629], ["Si", 0.8333, 0.0, 0.1629], ["Si", 0.6667, 0.1667, 0.1629], ["Si", 0.8333, 0.5, 0.1629], ["Si", 0.0, 0.8333, 0.1629], ["Si", 0.0, 0.3333, 0.1629], ["C", 1.0, 0.5, 0.1763], ["C", 0.1667, 0.8333, 0.1763], ["C", 0.0, 0.0, 0.1763], ["C", 0.1667, 0.3333, 0.1763], ["C", 0.3333, 0.6667, 0.1763], ["C", 0.3333, 0.1667, 0.1763], ["C", 0.5, 0.5, 0.1763], ["C", 0.6667, 0.8333, 0.1763], ["C", 0.5, 1.0, 0.1763], ["C", 0.6667, 0.3333, 0.1763], ["C", 0.8333, 0.6667, 0.1763], ["C", 0.8333, 0.1667, 0.1763], ["Si", 1.0, 0.5, 0.2172], ["Si", 0.1667, 0.8333, 0.2172], ["Si", 0.0, 0.0, 0.2172], ["Si", 0.1667, 0.3333, 0.2172], ["Si", 0.3333, 0.6667, 0.2172], ["Si", 0.3333, 0.1667, 0.2172], ["Si", 0.5, 0.5, 0.2172], ["Si", 0.6667, 0.8333, 0.2172], ["Si", 0.5, 1.0, 0.2172], ["Si", 0.6667, 0.3333, 0.2172], ["Si", 0.8333, 0.6667, 0.2172], ["Si", 0.8333, 0.1667, 0.2172], ["C", 0.1667, 0.6667, 0.2308], ["C", 0.3333, 0.0, 0.2308], ["C", 0.1667, 0.1667, 0.2308], ["C", 0.3333, 0.5, 0.2308], ["C", 0.5, 0.8333, 0.2308], ["C", 0.5, 0.3333, 0.2308], ["C", 0.6667, 0.6667, 0.2308], ["C", 0.8333, 0.0, 0.2308], ["C", 0.6667, 0.1667, 0.2308], ["C", 0.8333, 0.5, 0.2308], ["C", 0.0, 0.8333, 0.2308], ["C", 0.0, 0.3333, 0.2308], ["H", 0.1667, 0.6667, 0.2538], ["H", 0.3333, 0.0, 0.2538], ["H", 0.1667, 0.1667, 0.2538], ["H", 0.3333, 0.5, 0.2538], ["H", 0.5, 0.8333, 0.2538], ["H", 0.5, 0.3333, 0.2538], ["H", 0.6667, 0.6667, 0.2538], ["H", 0.8333, 0.0, 0.2538], ["H", 0.6667, 0.1667, 0.2538], ["H", 0.8333, 0.5, 0.2538], ["H", 0.0, 0.8333, 0.2538], ["H", 0.0, 0.3333, 0.2538], ["O", 0.0818, 0.0604, 0.832], ["O", 0.9933, 0.9575, 0.9639], ["O", 0.2161, 0.529, 0.6691], ["O", 0.0078, 0.5295, 0.6247], ["Si", 0.6569, 0.3388, 0.9302], ["O", 0.4694, 0.9777, 0.8454], ["Si", 0.9579, 0.8354, 0.7236], ["B", 0.0547, 0.6589, 0.6393], ["O", 0.4287, 0.8281, 0.7613], ["O", 0.4337, 0.6324, 0.9229], ["O", 0.5975, 0.1881, 0.9112], ["O", 0.8514, 0.4041, 0.6944], ["O", 0.8311, 0.8362, 0.9169], ["O", 0.8108, 0.2214, 0.8702], ["Si", 0.9044, 0.1597, 0.8549], ["O", 0.0926, 0.5183, 0.8378], ["Si", 0.397, 0.2462, 0.6641], ["Si", 0.2916, 0.3299, 0.7126], ["O", 0.3687, 0.1132, 0.6856], ["O", 0.8272, 0.1849, 0.6238], ["O", 0.4311, 0.3971, 0.8739], ["O", 0.565, 0.3859, 0.6669], ["O", 0.8967, 0.1443, 0.82], ["B", 0.106, 0.6521, 0.8405], ["Si", 0.0234, 0.1182, 0.806], ["O", 0.2925, 0.4526, 0.825], ["O", 0.7077, 0.996, 0.9182], ["Si", 0.3287, 0.6615, 0.9015], ["B", 0.8038, 0.929, 0.6378], ["Si", 0.8514, 0.6137, 0.813], ["O", 0.8192, 0.1257, 0.7544], ["O", 0.7611, 0.987, 0.6595], ["O", 0.0177, 0.6559, 0.6668], ["Si", 0.697, 0.0875, 0.6464], ["O", 0.2995, 0.3094, 0.6779], ["O", 0.6658, 0.3338, 0.9643], ["Si", 0.8056, 0.0381, 0.7242], ["O", 0.0126, 0.7516, 0.9276], ["O", 0.5126, 0.4932, 0.6233], ["B", 0.9198, 0.8528, 0.7816], ["Si", 0.185, 0.446, 0.8503], ["O", 0.8142, 0.1446, 0.9652], ["O", 0.3031, 0.0848, 0.8461], ["O", 0.6348, 0.9136, 0.7218], ["O", 0.1975, 0.8235, 0.9662], ["O", 0.6934, 0.4994, 0.8257], ["O", 0.1924, 0.4026, 0.7185], ["O", 0.1863, 0.316, 0.9648], ["B", 0.2852, 0.3831, 0.7996], ["O", 0.3626, 0.0152, 0.7383], ["O", 0.6679, 0.855, 0.9663], ["O", 0.5459, 0.2408, 0.8197], ["O", 0.4177, 0.8115, 0.8833], ["Si", 0.4342, 0.9822, 0.7659], ["O", 0.9569, 0.805, 0.7577], ["B", 0.3727, 0.8515, 0.8591], ["O", 0.9969, 0.1179, 0.9151], ["Si", 0.4192, 0.0737, 0.826], ["Si", 0.2237, 0.5544, 0.7037], ["O", 0.2479, 0.2384, 0.9215], ["O", 0.8516, 0.7609, 0.804], ["O", 0.0726, 0.2822, 0.861], ["Si", 0.7263, 0.2847, 0.8871], ["O", 0.3513, 0.1873, 0.6307], ["O", 0.6537, 0.4717, 0.761], ["O", 0.6629, 0.3465, 0.8637], ["Si", 0.2737, 0.053, 0.7153], ["O", 0.5659, 0.6753, 0.7531], ["O", 0.118, 0.9113, 0.7094], ["O", 0.7802, 0.333, 0.7551], ["O", 0.8717, 0.5296, 0.7858], ["O", 0.4873, 0.5371, 0.9651], ["O", 0.9882, 0.6663, 0.8347], ["O", 0.3838, 0.6794, 0.7134], ["O", 0.104, 0.5967, 0.7139], ["O", 0.1578, 0.2614, 0.7918], ["O", 0.6631, 0.3414, 0.6224], ["O", 0.7891, 0.6189, 0.627], ["O", 0.3208, 0.1874, 0.965], ["B", 0.1775, 0.0781, 0.8532], ["O", 0.8174, 0.6776, 0.9655], ["B", 0.7633, 0.4424, 0.7671], ["O", 0.5465, 0.0094, 0.6275], ["O", 0.4519, 0.4338, 0.7254], ["B", 0.6305, 0.3612, 0.8362], ["B", 0.8028, 0.2594, 0.6906], ["O", 0.2652, 0.5313, 0.879], ["Si", 0.1075, 0.6904, 0.9434], ["O", 0.6887, 0.8218, 0.6231], ["B", 0.7362, 0.1901, 0.7599], ["Si", 0.842, 0.9835, 0.9044], ["Si", 0.6749, 0.9997, 0.9518], ["B", 0.239, 0.5155, 0.6408], ["O", 0.233, 0.7723, 0.8487], ["O", 0.8434, 0.001, 0.8698], ["O", 0.1385, 0.7926, 0.6265], ["Si", 0.9603, 0.5776, 0.6974], ["O", 0.8854, 0.6673, 0.7109], ["O", 0.3203, 0.6425, 0.6254], ["O", 0.1998, 0.6657, 0.9192], ["O", 0.3446, 0.6551, 0.9673], ["O", 0.2352, 0.1733, 0.7276], ["O", 0.0177, 0.5443, 0.9636], ["Si", 0.6405, 0.4679, 0.6371], ["B", 0.2491, 0.2469, 0.9508], ["Si", 0.9145, 0.8094, 0.9432], ["O", 0.5995, 0.1062, 0.77], ["O", 0.8575, 0.1798, 0.7031], ["Si", 0.5043, 0.7724, 0.7376], ["O", 0.5597, 0.4125, 0.9208], ["O", 0.6887, 0.1858, 0.6716], ["Si", 0.5215, 0.504, 0.7564], ["O", 0.9529, 0.9936, 0.7821], ["O", 0.1797, 0.3818, 0.6272], ["O", 0.9444, 0.9811, 0.6282], ["O", 0.3559, 0.9902, 0.7954], ["O", 0.8107, 0.4147, 0.9118], ["B", 0.488, 0.4021, 0.897], ["O", 0.8901, 0.9449, 0.7194], ["B", 0.1303, 0.149, 0.9049], ["O", 0.4042, 0.4336, 0.7822], ["O", 0.5303, 0.999, 0.9641], ["O", 0.1456, 0.0812, 0.8816], ["B", 0.424, 0.6081, 0.9519]]}, "definitions": "The barrier for holes is the channel's valence edge less the insulator's, and that for electrons is the insulator's conduction edge less the channel's. By our own rule, the glass's valence edge passes over one filled level for every 20 anions, which in oxides usually puts it 0.2 to 0.7 eV under the highest, and with nitrogen can put it further. Its conduction edge passes over up to as many empty levels that are spread over fewer than ten atoms.", "run_times": ["r²SCAN and HSE06 on the channel's crystal (8 atoms): 8 s on 16 vCPUs (Intel Xeon).", "melt, quench and vibrations of the glass with PET-MAD, 6 runs (126 atoms): 2,717 to 3,313 s each on 4 vCPUs (AMD EPYC).", "r²SCAN relaxation of the glass in the DFT code, 6 runs (126 atoms): 132 to 753 s each on 16 vCPUs (AMD EPYC, Intel Xeon).", "levels of the glass in the DFT code, once with HSE06 and twice with dielectric-dependent PBE0, 6 runs (126 atoms): 256 to 640 s each on 16 vCPUs (AMD EPYC, Intel Xeon).", "melt and quench of the insulator on the channel with PET-MAD, 10 runs (292 atoms): 776 to 1,796 s each on 16 vCPUs (AMD EPYC, Intel Xeon).", "r²SCAN relaxation of the stack in the DFT code, 10 runs (388 atoms): 142 to 260 s each on 16 vCPUs (AMD EPYC, Intel Xeon)."]}